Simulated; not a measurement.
{"formula": "AgHgS", "space_group": "C2/m", "property": "orbital make-up of the electronic states", "method": {"name": "r²SCAN+rVV10, with Löwdin's projections of the states", "program": "our DFT code", "known_error": "In our tests on 61 crystals, our DFT code and VASP agreed within 0.05 eV on a centre and 1 point on a share nine times in ten, but another choice of orbitals often changes a share by 10 to 60% of itself, and typically moves a centre by 0.1 eV, or by 0.3 for an early metal's d and 0.7 for a metal's p."}, "notes": ["Our DFT code projects the states on free atoms' orbitals, made orthogonal by Löwdin's method, and our own script averages over energy, so counts and shares are approximate.", "A shell's centre is the mean energy of the middle 80% of its filled states, over all its element's atoms, and its marks are the means around their 10% and 90% points. Its count includes its share of the bonds, so a formally empty shell has one too.", "Energies are from the valence-band top, and states are counted down to −12 eV, or −17 for Hg 5d and S 3p. A shell may have gaps between its marks, so its centre is a mean and needn't be a level. Weight in a distant band can pull a mark far out, and the centre too.", "The shares of the highest filled and the lowest empty state are means over any states that are degenerate with them. Those within 0.3 eV can differ, since a flatter band nearby can outweigh that state.", "These states are calculated without spin–orbit coupling, which would split Hg 5d.", "The remaining notes are on the crystal's structure and ground state.", "r²SCAN+rVV10 puts Cu's and Ag's filled d levels too high, so such a compound's gap is typically 0.6 to 1.1 eV too narrow, and can close."], "caution": "Some of these results are doubtful; see the notes after them.", "values": {"filled_shells": {"Ag 4d": {"electrons_per_atom": 9.8, "centre_eV": -3.79, "lower_mark_eV": -5.0, "upper_mark_eV": -2.3}, "Hg 5d": {"electrons_per_atom": 9.9, "centre_eV": -6.55, "lower_mark_eV": -7.6, "upper_mark_eV": -5.7}, "S 3p": {"electrons_per_atom": 5.0, "centre_eV": -2.82, "lower_mark_eV": -6.0, "upper_mark_eV": -0.8}}, "shares_within_0.3_eV_of_the_valence_band_top_percent": {"S 3p": 54, "Ag 4d": 28, "Hg 5d": 1, "the rest": 17}, "shares_within_0.3_eV_of_the_conduction_band_bottom_percent": {"S 3p": 22, "Hg 5d": 4, "Ag 4d": 1, "the rest": 73}, "shares_of_the_highest_filled_state_percent": {"S 3p": 61, "Ag 4d": 32, "Hg 5d": 1, "the rest": 6}, "shares_of_the_lowest_empty_state_percent": {"S 3p": 24, "Hg 5d": 5, "the rest": 71}}, "structure": {"cell": {"a": 6.096, "b": 6.064, "c": 7.827, "beta": 107.19}, "sites": [["Ag", "4e", 0.25, 0.25, 0], ["Hg", "4i", 0.138, 0, 0.4019], ["S", "4i", 0.4214, 0, 0.2381]], "relaxed_in": "r²SCAN+rVV10", "starting_structure": "a calculated one from the Alexandria database"}, "ground_state": {"method": "r²SCAN+rVV10", "program": "our DFT code", "energy_above_hull_meV_per_atom": 24, "magnetic_order": "none"}, "notes_on_the_results": {"notes": ["The rest of the states lies in shells that aren't named, such as most elements' outer s, or in no orbital, as between the atoms. At the conduction-band bottom it is so large that the named shells are a poor description. Most metals' empty p shells aren't projected on, so their neighbours' counts and shares take in part of that weight."]}, "run_times": {"this_property": ["Our DFT code, r²SCAN+rVV10 single point with density of states (6 atoms, 144 k-points, 1,352-point k-mesh for the density of states): 14 s on 16 vCPUs (Intel Xeon)."]}}